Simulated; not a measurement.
{"formula": "LaErS3", "space_group": "P2_1/m", "property": "band gap", "method": {"name": "HSE06, without phonons or spin–orbit coupling", "program": "our DFT code", "known_error": "In our tests on six semiconductors with 4f electrons in the core, HSE06's gap was narrower than the measured one, mostly an edge of absorption, by 0.35 eV on average and by up to 0.6."}, "notes": ["Real 4f levels can lie within the gap, and absorb light below it.", "The remaining notes are on the crystal's structure and ground state.", "Er is calculated as trivalent, with its 4f electrons held in the core, so their moment and levels are left out. Its PAW file is pslibrary's, regenerated with an added f projector that was set by agreement with VASP."], "values": {"band_gap_eV": 1.48, "gap_type": "direct", "valence_top_at": "Γ", "conduction_bottom_at": "Γ", "least_direct_gap_eV": 1.48}, "measured": ["Measured on LaErS3 (Pnma): band gap 1.6 eV (diffuse reflectance)."], "structure": {"cell": {"a": 11.081, "b": 4.005, "c": 21.63, "beta": 101.28}, "sites": [["La", "2e", 0.0913, 0.25, 0.3651], ["La", "2e", 0.1999, 0.25, 0.0362], ["La", "2e", 0.3096, 0.25, 0.2337], ["La", "2e", 0.6987, 0.25, 0.2659], ["Er", "2e", 0.0286, 0.25, 0.8499], ["Er", "2e", 0.1815, 0.25, 0.5465], ["Er", "2e", 0.447, 0.25, 0.9167], ["Er", "2e", 0.5221, 0.25, 0.587], ["S", "2e", 0.0358, 0.25, 0.2296], ["S", "2e", 0.1251, 0.25, 0.6622], ["S", "2e", 0.2538, 0.25, 0.8252], ["S", "2e", 0.3653, 0.25, 0.4647], ["S", "2e", 0.4556, 0.25, 0.1343], ["S", "2e", 0.4926, 0.25, 0.7193], ["S", "2e", 0.6422, 0.25, 0.0138], ["S", "2e", 0.6571, 0.25, 0.4021], ["S", "2e", 0.7469, 0.25, 0.6721], ["S", "2e", 0.7951, 0.25, 0.8648], ["S", "2e", 0.9133, 0.25, 0.5347], ["S", "2e", 0.9424, 0.25, 0.0575]], "relaxed_in": "r²SCAN", "starting_structure": "a calculated one from the Materials Project"}, "ground_state": {"method": "r²SCAN", "program": "our DFT code", "energy_above_hull_meV_per_atom": 0, "band_gap_eV": 1.06, "magnetic_order_without_4f_moments": "none"}, "run_times": {"this_property": ["Our DFT code, HSE06 single point with band energies (40 atoms, 6 k-points, bands at 3 k-points): 7.0 min on 32 vCPUs (AMD EPYC)."]}}